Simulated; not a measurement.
{"formula": "Cu2FeSiS4", "space_group": "Pmn2_1", "property": "band gap and magnetic moments under pressure", "method": {"name": "r²SCAN, from cells of slightly less and more volume with the shape and atoms relaxed, at 0 K", "program": "dft", "known_error": "In our tests of r²SCAN on nine mostly stiff crystals without moments, the gap's dE/d ln V was on average 1.0 eV from the measured one and its dE/dP 7 meV per GPa, though a soft crystal's error per GPa can be many times that, and those tests say nothing of a magnet's slopes."}, "notes": ["The remaining notes are on the crystal's structure and ground state.", "r²SCAN can choose the wrong magnetic order, or give one to a crystal that really has none."], "caution": "Some of these results are doubtful; see the notes after them.", "values": {"gap_slope_with_pressure_meV_per_GPa": -6.4, "gap_slope_with_log_volume_eV": 0.54, "least_direct_gap_slope_with_log_volume_eV": 0.51, "log_moment_slope_with_log_volume": 0.16, "hydrostatic_bulk_modulus_GPa": 85.0}, "structure": {"cell": {"a": 7.388, "b": 6.343, "c": 6.108}, "sites": [["Cu", "4b", 0.2483, 0.1738, 0], ["Fe", "2a", 0, 0.3441, 0.488], ["Si", "2a", 0, 0.6705, 0.9897], ["S", "2a", 0, 0.3521, 0.8716], ["S", "2a", 0, 0.6788, 0.3421], ["S", "4b", 0.2371, 0.8321, 0.8726]], "relaxed_in": "r²SCAN", "starting_structure": "a calculated one from the Materials Project"}, "ground_state": {"method": "r²SCAN", "program": "dft", "energy_above_hull_meV_per_atom": 0, "band_gap_eV": 0.9, "magnetic_order": "antiferromagnetic"}, "notes_on_the_results": {"notes": ["With 2% less and more volume (steps of 0.02 in ln V), and the shape and atoms relaxed, in the same magnetic order, the pressure changes by +1.78 and −1.62 GPa, which is a bulk modulus of 85.0 GPa. Each 1% of volume changes a by 0.34%, b by 0.38% and c by 0.29%.", "The r²SCAN gap changes by −11 meV when squeezed and by +10 meV when stretched, so dE/d ln V is 0.54 eV and dE/dP is −6.4 meV per GPa.", "The least direct gap changes by −11 meV when squeezed and by +9 meV when stretched, so its dE/d ln V is 0.51 eV and its dE/dP is −5.9 meV per GPa.", "The integral of the spin density's size, which is 0.48 μB per atom, changes by −0.32% when squeezed and by +0.30% when stretched, so d ln m/d ln V is 0.16.", "A slope of under 1 eV in the volume is within the method's error, so even its sign is unsure.", "The remaining notes are on the crystal's structure and ground state.", "Without a U, the gap in r²SCAN of a compound with moments on an open d shell can be several times too narrow."]}, "run_times": {"this_property": ["r²SCAN relaxation in a fixed cell, 7 runs (32 atoms, 75 k-points, spin-polarised): from 72 s (1 step) to 2.3 min (4 steps) on 16 vCPUs (AMD EPYC), summing to 13 min.", "r²SCAN single point with band energies, 3 runs (32 atoms, 75 k-points, bands at 29 k-points, spin-polarised): 72 to 79 s each on 16 vCPUs (AMD EPYC), summing to 3.8 min.", "Together these used 4.4 vCPU-hours."]}}